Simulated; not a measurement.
{"film": "Ru", "face": "Ru(10-11)", "precursor": "Ru(Me-amd)2(CO)2", "co_reactants": ["H2O"], "abbreviations": {"HMe-amd": "N,N'-dimethylacetamidine, C4H10N2", "Me-amd": "N,N'-dimethylacetamidinate, C4H9N2"}, "about": "A calculated cycle of thermal atomic layer deposition (ALD), in growth on one face of the film itself, so it says nothing of nucleation on another material. Its values are calculated, and use a measurement only where they say so. The precursor and the process may never have been tried, and volatility wasn't calculated. * marks an adsorbed species, (g) a gas and (s) a solid. Formulas show which atoms are joined, and no multiple bonds.", "caveat": "In rev-vdW-DF2's tests of this slab with Cl, CO and an adatom, a finer k-mesh than the energies' moved an energy of adsorption by up to 0.02 eV (1.0%), a wider cell (where the site was the same) by 0.008 eV (0.4%), and more held layers by 0.09 eV (4.8%), where the percentages are of those energies' mean size.", "series": ["Thermal ALD on Ru(10-11) with H2O, in which the metal's precursor changes", "Thermal ALD on Ru(10-11) from Ru(Me-amd)2(CO)2, in which the co-reactant changes", "Thermal ALD from Ru(Me-amd)2(CO)2 and H2O, in which the film or its face changes"], "conditions": "Ru(Me-amd)2(CO)2 at 10 Pa for 2 s, then H2O at 100 Pa for 10 s, each followed by 5 s in vacuum.", "method": {"slab": "The slab was cut from the crystal at rev-vdW-DF2's lattice (a = 2.711, c = 4.276 Å), and is 6.5 Å thick, with its lowest 50% of atoms held. In rev-vdW-DF2 its surface energy is 10% above that of the lowest face that was tried, (0001).", "dft": "Plane-wave PAW DFT in our DFT code. Each adsorbed fragment and each step was calculated alone on a slab about 11 to 14 Å wide. Learned potentials proposed poses and paths, and rev-vdW-DF2 gave the structures and the adsorbates' harmonic vibrations. r²SCAN+rVV10, optB88-vdW and RPBE are single points on those. optB88-vdW is close kin to rev-vdW-DF2, so their agreement shows little. RPBE has no dispersion, and can leave a molecule unbound on those structures, which acts as a false barrier to its landing, so its kinetics means little for bulky precursors.", "network": "The steps were listed by rule: the loss of each ligand, the scissions of small fragments, chosen transfers of H and of ligands, and the ways to volatile products. A step outside that list may be faster. A metal complex or silane that any of our cycles doses is taken only in the pose in which it lands, even where a step makes it on the face. Some have a form that is lower by 0.2 to about 2 eV, so such a step can be far too slow. A larger ligand breaks down only by the one or two routes that a rough search with the learned potential PET-MAD found easiest, and takes H in one order. That choice matters: for one Ru precursor, adding other cycles' carbon fragments cut the growth 7 to 600 times, and the precursor's own deposition thousands of times.", "rates": "Harmonic transition-state theory, on the adsorbates' own modes less a saddle's lowest, with those under 50 cm⁻¹ raised to that, and ideal gases with their full entropy. There's no tunnelling, and equivalent paths count once. Diffusion and a molecule's landing in its adsorbed state are assumed to have no barrier. An atom joins or leaves a solid, with no barrier, as a bare adatom. On a flat face a lone one usually lies well above the solid, so the last ligand may leave more easily at a real step or island. A metal atom can also do so with one of the face's O, as at a kink, and in a further run with one halogen. Either can give etching, which may or may not be real. Where DFT's layers of a compound film's own elements, or of Al or Zn, gather into islands, atoms also pass straight between those and the solids, which can speed etching as well as growth, though a step's values are a lone adatom's. Other atoms first have to leave theirs.", "simulation": "Our own mean-field rate equations, with 15 sites a nm² and nothing fitted to measurements, ran from the clean face for up to 100 cycles. Residues can go on building up for thousands, so even a growth that isn't marked as still changing may later fall, or stop. By-products never return, one with a metal, Si or B but no C or H leaves no faster than its vapour pressure in that functional allows (where it isn't also a reactant, and the calculated solids and 100 Pa of O2 can make it up; RPBE's is often many powers of ten above the others', and can give false etching), and the face keeps its structure. In a cycle, residues stay on top and block the face, and a solid that their chemical potentials favour is only noted. The precursor was also run by itself, on the steps that all its cycles on this face share, and once more with its metal's carbides, nitrides, oxides and phosphides free to grow and one atomic layer of the film within reach. Any carbon of its own can also become graphite, with no barrier, in a third such run, and in no other. In those three its own O, and its N except on a nitride, are crowded as its other fragments are. No other solid has a surface of its own, so the model can miss the growth of an oxide that ends a real window. The cycles ended sooner only where they repeated exactly, or were very slow to integrate. Any others are marked as still changing if their deposit varied by over 5% plus 0.005 atoms a nm² in the last 30, unless they swing. A swing's mean can depend on the time steps. Bare foreign adatoms that are under 1e-20 a site name no solid, unless the face also holds islands of them, or bare carbon chains.", "crowding": "A fragment's binding weakens as in DFT's layers of it, or of one with the same two or more atoms other than H, and steeply beyond the densest, which a small cell can make too sharp for a large ligand. Any other, and NH3, is raised by the layer's spreading pressure times its van der Waals footprint, and if it's volatile by at most its binding. Any attraction in DFT's layers is left out, unless single atoms gather into islands. A gas with a calculated vapour pressure counts as volatile above 1e-4 Pa, a sharp switch that can itself start or stop the growth. Only this cycle's own layers lend their curves, so another cycle on this face may crowd the same fragment differently. A molecule that may lie on top of the layer takes almost no room, so one that evaporates slowly can pile up past a layer. A metal complex's saddle is raised as its reactants are, and any other by the mean of its two sides. There are no hydrogen bonds between unlike species, so NH3 and H2O are hindered too much. In 5678 of our rev-vdW-DF2 calculations of a fragment or a saddle in a layer of another, made after this rule was chosen, the mean rise was 0.52 eV, and 0.80 eV by this rule, whose mean error was 0.50 eV (77% of the rises' mean size). 40% of those layers were of O, CO, Cl or F, and 75% on pure metals. A full layer can jam, since a step's products need their whole size in it, which can give a false lack of growth. Growth can be very sensitive to those sizes: making one residue 7% smaller cut one cycle's a hundredfold, and giving fragments that differ only in H their own sizes, in place of one, moved some onsets by over 200 K, in several functionals alike. The model also assumes that H crowds only H, that bare metal atoms crowd only each other, that a co-reactant's own O, N, halogen, Si, B, Al or Zn species crowd only each other (but for O beside a halide or oxide precursor), and that all the rest crowd each other. In DFT's layers those groups do crowd each other. The assumption stands in for a real layer's defects and for reactions on top of it, so the groups' amounts can add up to more than a real face holds. One further run has a single group. Where a layer was calculated in two cells, and its lone fragment binds more strongly in the wider one than in the narrower, that gain is left out, as is any smaller repulsion."}, "checks_against_measurements": ["This model missed our pass mark against published processes (70% of each outcome right, and temperatures within 50 K, better than guessing their median and 75% in order). So did an earlier version, whose cases guided its changes. It ran at its own doses, on flat faces, and is fitted to no case, but wasn't built blind to any. Growth counted, self-limited or not, at any temperature that the paper tried, unless one foreign solid stayed favoured. The figures are rev-vdW-DF2's. Its new cases are too few for a pass. Of 6 processes that grew the metal, it grew it in 3, but all of those are just old cases with one more dose. In 6 that grew an oxide or a nitride, it grew no metal, but nothing else either. For 7 precursors, its temperatures of decomposition were a mean 219 K from the published ones (42% of the absolute temperature; +162 K with its sign), or 120 K (23%; +40 K) if their carbon can become graphite, against 85 K for guessing their median. Many of the published ones are only upper bounds, and one is disputed. On the old cases, which are no test of the changes, it grew the metal in 19 of the 24 that did (RPBE in 4, and rev-vdW-DF2 in 2 if every adsorbate crowds every other), and wrongly in 3 of the 11 that didn't. It was off by 78 K (16%; +58 K) in 18 lowest reported temperatures of growth, against 47 K for guessing, and by 267 K (50%; +255 K) in 8 of decomposition, or 126 K (24%; +37 K) with graphite, against 86 K. Temperatures outside 50 to 650 °C count as those ends, and without graphite 9 of the 15 precursors didn't decompose below 650 °C. Most of the processes that grew the metal burn the ligands of Ru, Rh or Ir, and none confirms the model's growth from a chloride, or of a silicide or an aluminide.", "The model also missed our pass mark on published processes for Co, Cu, Ni, Pt, W and four nitrides, with no silicide or aluminide among them. They were listed beforehand, but the model was then changed after runs on closely related cycles, and a few weren't calculated. In rev-vdW-DF2 it grew the metal in 13 of 15 that did (7 if every adsorbate crowds every other, and 4 in RPBE), though two of those were only a Cu precursor's own decomposition. The count stayed at 13 until more of nitrogen's steps were added, which made it 14, but that came after these results had been seen, so the gain is no test. It grew the metal in just 2 of 12 more that had been set aside as poorer tests. It grew a conducting nitride in 2 of 10 that did, and only from 450 °C. Of 28 that gave an oxide, another nitride or nothing, it wrongly grew the conductor in 11 (4 with that crowding), and nothing in 14. With O₂ or O₃ as the only co-reactant, all 12 processes of Co, Cu, Ni and W really gave oxides, but it gave the metal in 7. It was off by a mean 122 K (23% of the absolute temperature; +89 K with its sign) in 11 lowest reported temperatures of growth, most of all on the nitrides, against 79 K for guessing their median. In 11 temperatures of decomposition, many only bounds and none on Cu or Ni, it was off by 264 K (51%; +264 K), or 135 K (26%; +84 K) with graphite, against 66 K. Those figures count as 650 °C the 2 that didn't grow below that, and the 7 that didn't decompose (1 with graphite).", "Against the tabulated enthalpies of 26 whole reactions of 12 precursors (halides, carbonyls and RuO₄), for each molecule of precursor, the mean absolute error was 1.57 eV (47% of the mean size) in rev-vdW-DF2, 1.59 (47%) in r²SCAN+rVV10, 1.94 (57%) in optB88-vdW and 1.76 (52%) in RPBE. Every one was too far uphill in every method, so the methods' spread doesn't show this error. VASP repeated three of them in all but RPBE, and was a further 0.05 to 0.36 eV uphill (2% to 13% of the error). In rev-vdW-DF2, 93 differences between them of over 0.3 eV (5.1 on average) were 15% off, and 95% had the right sign. So rev-vdW-DF2 missed our pass mark (0.5 eV and 15%). For 3 that burn two precursors' ligands, the mean absolute error was 5.53 eV (8.9% of the mean size) in rev-vdW-DF2, 4.46 (7.1%) in r²SCAN+rVV10, 5.67 (9.1%) in optB88-vdW and 4.88 (7.8%) in RPBE. So rev-vdW-DF2 missed our pass mark (the same).", "Against 15 barriers of small molecules on Ru, Rh, Ir and NiAl, derived from measurements (three are those of functionals that match molecular beams, one of them RPBE), the mean absolute error was 0.41 eV (46% of the mean size) in rev-vdW-DF2, 0.50 (55%) in r²SCAN+rVV10, 0.35 (39%) in optB88-vdW and 0.16 (18%) in RPBE. On average rev-vdW-DF2 put the 7 from the gas 0.56 eV (77%) too low, the 5 splittings on the surface 0.29 eV (31%) too low and the 3 recombinations 0.28 eV (22%) too high. In rev-vdW-DF2, 29 differences between them of over 0.2 eV (0.87 on average) were 58% off, and 86% had the right sign. So rev-vdW-DF2 missed our pass mark (0.2 eV and 25%, with differences under 50% off and 85% right in sign). RPBE met it. Trends between faces are barely tested. No measured case had a halogen, a precursor or a large ligand, or was on Mo or a silicide.", "Against 9 binding energies of H, O and small molecules on Ru, Rh and Ir, derived from measurements, the mean absolute error was 0.33 eV (29% of the mean size) in rev-vdW-DF2, 0.49 (43%) in r²SCAN+rVV10, 0.33 (29%) in optB88-vdW and 0.29 (25%) in RPBE. In rev-vdW-DF2, all of them were too strong. RPBE's error is mostly that of NH₃ and two alkanes, which it binds too weakly or not at all. In rev-vdW-DF2, 7 differences between them of over 0.2 eV (0.61 on average) were 25% off, and 100% had the right sign. So rev-vdW-DF2 missed our pass mark (0.2 eV and 25%, with differences under 50% off and 85% right in sign). Trends between faces are barely tested. No measured case had a halogen, a precursor or a large ligand, or was on Mo or a compound."], "this_network": {"fragments": 85, "steps": {"with a saddle": 136, "with no saddle on their lowest proposed path": 3, "with an estimated top": 1}, "layers": 17}, "how_steps_are_given": "Each functional's list is the reaction energy and the barrier (electronic, in eV), and log10 of the rate constant per second at 200, 300 and 400 °C. All are for the bare face, and count from reactants that lie apart, so crowding changes them. A rate is the constant times each reactant's coverage, and a landing's is for one site at its dose's pressure. The bonds and the prefactor are rev-vdW-DF2's, and the prefactor goes with the electronic barrier at 300 °C. The lists of fastest steps rank only scissions, chosen transfers and desorption, and not additions or most other reverse steps, which may be faster.", "cycle": {"simulation": "rev-vdW-DF2's at 325 °C", "outcome": "self-limited growth", "its last cycle's balance for each Ru atom, to two figures, without traces but with side reactions, which an endless supply of gas can make huge": "Ru(Me-amd)2(CO)2(g) + 6.4 H2O(g) → Ru(s) + 2.4 CO2(g) + 4 HCN(g) + 3.6 CO(g) + 13 H2(g)", "route": "One closed route along that cycle's net flows, for one unit of Ru. Others run beside it, so its net reaction needn't be the balance.", "net": {"reaction": "Ru(Me-amd)2(CO)2(g) + 4 H2O(g) → Ru(s) + 4 HCN(g) + 6 CO(g) + 11 H2(g)", "electronic energy, and free energy at 200, 300 and 400 °C with each gas at 1 bar, in eV": {"rev-vdW-DF2": [16.21, 3.06, 0.91, -1.27], "r²SCAN+rVV10": [17.84, 4.7, 2.55, 0.37], "optB88-vdW": [15.5, 2.36, 0.2, -1.97], "RPBE": [13.87, 0.72, -1.43, -3.6]}, "agreement": "The functionals disagree on the sign at 300 °C, where they differ by up to 3.98 eV, or 313% of its mean size.", "by_other_methods": {"about": "Enthalpy at 298 K, partly from measurement. The gases and the solid's free atoms are in each method, in Gaussians, with rev-vdW-DF2's vibrations. The atoms condense by their elements' measured enthalpies of sublimation (CRC Handbook, 2000), and a compound forms from its elements in rev-vdW-DF2. It has no spin–orbit coupling, whose lowering of a heavy atom would put deposition further downhill. No rate or simulation uses it. Against the tabulated enthalpies of 12 reductions of gaseous halides and oxides by H₂, the mean absolute error was 0.46 eV (20% of the mean size) in ωB97M-V, 0.55 (23%) in ωB97M(2) and 0.35 (15%) in CCSD(T). So ωB97M-V missed our pass mark (0.5 eV and 15%). On the 26 reactions by which the slabs' methods were checked, the mean absolute error was 0.72 eV (21% of the mean size) in ωB97M-V, 0.85 (25%) in ωB97M(2) and 0.32 (9.4%) in CCSD(T). On the 3 that burn ligands, the mean absolute error was 1.68 eV (2.7% of the mean size) in ωB97M-V, 1.68 (2.7%) in ωB97M(2) and 0.32 (2.1%) in CCSD(T) (on the 1 that gave a value). No scored case had Rh or Ir.", "enthalpy_at_25_°C_eV": {"CCSD(T)": 11.28, "ωB97M-V": 11.6, "ωB97M(2)": 11.9}}}, "doses": [{"dose": "Ru(Me-amd)2(CO)2", "sum": "Ru(Me-amd)2(CO)2(g) + 4 O* → Ru(s) + 4 HCN(g) + 6 CO(g) + 7 H2(g)", "steps": [{"step": "Ru(Me-amd)2(CO)2(g) → Ru(Me-amd)2(CO)2*", "rev-vdW-DF2": [-5.37, 0.0, 3.6, 3.6, 3.6], "r²SCAN+rVV10": [-6.16, 0.0, 3.6, 3.6, 3.6], "optB88-vdW": [-5.21, 0.0, 3.6, 3.6, 3.6], "RPBE": [-1.3, 0.0, 3.6, 3.5, 1.8]}, {"step": "Ru(Me-amd)2(CO)2* → Ru(Me-amd)2(CO)* + CO*", "note": "Its lowest proposed path had no saddle. Any further barrier is the height of a pose on that path over the lowest one.", "rev-vdW-DF2": [-0.94, 0.0, 13.0, 13.1, 13.1], "r²SCAN+rVV10": [-0.96, 0.0, 13.0, 13.1, 13.1], "optB88-vdW": [-0.87, 0.0, 13.0, 13.1, 13.1], "RPBE": [-1.05, 0.0, 13.0, 13.1, 13.1], "log10_prefactor": 13.1}, {"step": "Ru(Me-amd)2(CO)* → Ru(Me-amd)2* + CO*", "rev-vdW-DF2": [-0.59, 0.25, 10.6, 11.1, 11.4], "r²SCAN+rVV10": [-0.57, 0.25, 10.6, 11.1, 11.4], "optB88-vdW": [-0.44, 0.26, 10.6, 11.0, 11.4], "RPBE": [-0.38, 0.22, 10.9, 11.3, 11.6], "bonds_at_the_saddle": "Ru–C 2.80 Å", "log10_prefactor": 13.3}, {"step": "Ru(Me-amd)2* → Ru(CH3NC(CH3)NCH2)(Me-amd)* + H*", "rev-vdW-DF2": [-0.36, 0.68, 7.2, 8.2, 9.0], "r²SCAN+rVV10": [-0.44, 0.68, 7.2, 8.2, 9.0], "optB88-vdW": [-0.24, 0.75, 6.5, 7.6, 8.5], "RPBE": [-0.21, 0.77, 6.2, 7.4, 8.3], "bonds_at_the_saddle": "C–H 1.54 Å", "log10_prefactor": 14.2}, {"step": "Ru(CH3NC(CH3)NCH2)(Me-amd)* → Ru(Me-amd)* + CH3NC(CH3)NCH2*", "rev-vdW-DF2": [0.07, 1.18, 2.1, 4.3, 5.9], "r²SCAN+rVV10": [0.06, 1.28, 1.1, 3.5, 5.2], "optB88-vdW": [0.03, 1.09, 3.1, 5.1, 6.6], "RPBE": [-0.27, 0.91, 5.0, 6.8, 8.0], "bonds_at_the_saddle": "Ru–N 3.27 Å", "log10_prefactor": 14.7}, {"step": "Ru(Me-amd)* → Ru(CH3NC(CH2)NCH3)* + H*", "rev-vdW-DF2": [-0.35, 0.37, 10.3, 10.8, 11.1], "r²SCAN+rVV10": [-0.39, 0.39, 10.1, 10.6, 11.0], "optB88-vdW": [0.43, 9.7, 10.3, 10.7], "RPBE": [-0.34, 0.39, 10.2, 10.7, 11.0], "bonds_at_the_saddle": "C–H 1.45 Å", "log10_prefactor": 14.1}, {"step": "Ru(CH3NC(CH2)NCH3)* → Ru* + CH3NC(CH2)NCH3*", "rev-vdW-DF2": [-0.17, 0.76, 5.3, 6.7, 7.6], "r²SCAN+rVV10": [-0.16, 0.8, 4.8, 6.3, 7.3], "optB88-vdW": [-0.11, 0.8, 4.8, 6.3, 7.3], "RPBE": [-0.09, 0.89, 3.9, 5.5, 6.6], "bonds_at_the_saddle": "Ru–N 2.61 Å", "log10_prefactor": 13.3}, {"step": "CH3NC(CH2)NCH3* → CH3NC(CH2)NCH2* + H*", "rev-vdW-DF2": [-0.21, 0.6, 7.8, 8.7, 9.3], "r²SCAN+rVV10": [-0.27, 0.56, 8.2, 9.0, 9.6], "optB88-vdW": [-0.15, 0.7, 6.7, 7.8, 8.6], "RPBE": [-0.12, 0.73, 6.5, 7.6, 8.4], "bonds_at_the_saddle": "C–H 1.52 Å", "log10_prefactor": 14.0}, {"step": "CH3NC(CH2)NCH2* → CH3NC(CH2)NCH* + H*", "rev-vdW-DF2": [-0.29, 0.47, 9.6, 10.2, 10.7], "r²SCAN+rVV10": [-0.44, 0.42, 10.1, 10.6, 11.0], "optB88-vdW": [-0.18, 0.56, 8.6, 9.4, 10.0], "RPBE": [-0.23, 0.55, 8.6, 9.4, 10.0], "bonds_at_the_saddle": "C–H 1.66 Å", "log10_prefactor": 14.3}, {"step": "CH3NC(CH3)NCH2* → CH3NC(CH3)NCH* + H*", "rev-vdW-DF2": [-0.56, 0.24, 11.1, 11.4, 11.7], "r²SCAN+rVV10": [-0.62, 0.26, 11.0, 11.3, 11.6], "optB88-vdW": [-0.52, 0.27, 10.8, 11.2, 11.5], "RPBE": [-0.54, 0.25, 11.1, 11.4, 11.6], "bonds_at_the_saddle": "C–H 1.56 Å", "log10_prefactor": 13.6}, {"step": "CH3NC(CH2)NCH* → CH3NCCH2* + HCN*", "rev-vdW-DF2": [-0.98, 0.51, 8.6, 9.5, 10.1], "r²SCAN+rVV10": [-0.99, 0.63, 7.4, 8.5, 9.3], "optB88-vdW": [-0.99, 0.51, 8.7, 9.5, 10.2], "RPBE": [-0.98, 0.52, 8.6, 9.5, 10.1], "bonds_at_the_saddle": "N–C 1.83 Å", "log10_prefactor": 14.0}, {"step": "CH3NC(CH3)NCH* → CH3CNCH3* + HCN*", "rev-vdW-DF2": [-0.47, 0.59, 6.9, 7.9, 8.6], "r²SCAN+rVV10": [-0.55, 0.57, 7.1, 8.1, 8.7], "optB88-vdW": [-0.42, 0.65, 6.3, 7.3, 8.1], "RPBE": [-0.24, 0.83, 4.3, 5.7, 6.8], "bonds_at_the_saddle": "N–C 1.92 Å", "log10_prefactor": 13.1}, {"step": "CH3CNCH3* → CH3NCCH2* + H*", "rev-vdW-DF2": [-0.29, 0.42, 9.5, 10.1, 10.5], "r²SCAN+rVV10": [-0.4, 0.39, 9.9, 10.4, 10.8], "optB88-vdW": [-0.2, 0.51, 8.6, 9.3, 9.9], "RPBE": [-0.13, 0.53, 8.4, 9.2, 9.7], "bonds_at_the_saddle": "C–H 1.58 Å", "log10_prefactor": 13.8}, {"step": "CH3NCCH2* → CH3NCCH* + H*", "times": "2", "rev-vdW-DF2": [-0.29, 0.45, 9.8, 10.4, 10.8], "r²SCAN+rVV10": [-0.4, 0.45, 9.8, 10.4, 10.8], "optB88-vdW": [-0.14, 0.56, 8.6, 9.4, 10.0], "RPBE": [-0.2, 0.51, 9.2, 9.9, 10.4], "bonds_at_the_saddle": "C–H 1.57 Å", "log10_prefactor": 14.4}, {"step": "CH3NCCH* → CH2NCCH* + H*", "times": "2", "rev-vdW-DF2": [-0.01, 0.74, 6.0, 7.1, 8.0], "r²SCAN+rVV10": [-0.06, 0.73, 6.1, 7.2, 8.0], "optB88-vdW": [0.05, 0.8, 5.4, 6.6, 7.5], "RPBE": [0.15, 0.87, 4.6, 6.0, 7.0], "bonds_at_the_saddle": "C–H 1.53 Å", "log10_prefactor": 13.6}, {"step": "CH2NCCH* → CHCNCH* + H*", "times": "2", "rev-vdW-DF2": [0.11, 0.74, 7.0, 8.1, 8.9], "r²SCAN+rVV10": [0.0, 0.72, 7.2, 8.3, 9.1], "optB88-vdW": [0.18, 0.77, 6.6, 7.8, 8.6], "RPBE": [0.17, 0.72, 7.1, 8.2, 9.0], "bonds_at_the_saddle": "C–H 1.58 Å", "log10_prefactor": 14.6}, {"step": "CHCNCH* → CHNC* + CH*", "times": "2", "rev-vdW-DF2": [-0.91, 0.69, 6.1, 7.4, 8.2], "r²SCAN+rVV10": [-1.01, 0.7, 6.0, 7.3, 8.2], "optB88-vdW": [-0.78, 0.78, 5.2, 6.6, 7.6], "RPBE": [-0.79, 0.66, 6.4, 7.6, 8.5], "bonds_at_the_saddle": "C–C 1.84 Å", "log10_prefactor": 13.4}, {"step": "CHNC* → CN* + CH*", "times": "2", "rev-vdW-DF2": [-1.52, 0.33, 9.9, 10.5, 10.9], "r²SCAN+rVV10": [-1.68, 0.32, 10.0, 10.6, 11.0], "optB88-vdW": [-1.51, 0.32, 10.0, 10.6, 11.0], "RPBE": [-1.55, 0.3, 10.3, 10.8, 11.2], "bonds_at_the_saddle": "N–C 1.83 Å", "log10_prefactor": 13.4}, {"step": "Ru* → Ru(s)", "reaction_energy_eV": {"rev-vdW-DF2": -0.82, "r²SCAN+rVV10": -0.86, "optB88-vdW": -0.75, "RPBE": -0.7}}, {"step": "HCN* → HCN(g)", "times": "4", "rev-vdW-DF2": [2.44, 2.44, -8.7, -4.2, -1.1], "r²SCAN+rVV10": [2.66, 2.66, -11.1, -6.2, -2.8], "optB88-vdW": [2.3, 2.3, -7.2, -3.0, 0.0], "RPBE": [1.6, 1.6, 0.3, 3.2, 5.2], "log10_prefactor": 17.2}, {"step": "CN* + H* → HCN*", "times": "2", "rev-vdW-DF2": [0.34, 0.84, 4.1, 5.6, 6.8], "r²SCAN+rVV10": [0.49, 0.92, 3.2, 5.0, 6.2], "optB88-vdW": [0.28, 0.84, 4.1, 5.7, 6.8], "RPBE": [0.34, 0.85, 4.0, 5.6, 6.7], "bonds_at_the_saddle": "C–H 1.44 Å", "log10_prefactor": 13.0}, {"step": "CO* → CO(g)", "times": "6", "rev-vdW-DF2": [2.19, 2.19, -6.9, -2.9, -0.2], "r²SCAN+rVV10": [2.37, 2.37, -8.8, -4.5, -1.5], "optB88-vdW": [2.07, 2.07, -5.6, -1.8, 0.7], "RPBE": [1.63, 1.63, -0.9, 2.0, 4.0], "log10_prefactor": 16.3}, {"step": "2 H* → H2*, with no saddle by assumption", "times": "7", "note": "Many starts of H2* fell apart as they relaxed on the learned potential PET-MAD, so the simulation lets it split and rejoin with no saddle, beside any path that has one. DFT didn't test that.", "reaction_energy_eV": {"rev-vdW-DF2": 0.81, "r²SCAN+rVV10": 0.92, "optB88-vdW": 0.74, "RPBE": 0.74}}, {"step": "H2* → H2(g)", "times": "7", "rev-vdW-DF2": [0.53, 0.53, 9.0, 9.9, 10.5], "r²SCAN+rVV10": [0.68, 0.68, 7.4, 8.6, 9.4], "optB88-vdW": [0.47, 0.47, 9.6, 10.4, 10.9], "RPBE": [0.32, 0.32, 11.3, 11.8, 12.1], "log10_prefactor": 14.6}, {"step": "CCO* → CO* + C*", "times": "4", "rev-vdW-DF2": [-0.98, 0.49, 8.1, 8.9, 9.5], "r²SCAN+rVV10": [-1.14, 0.44, 8.6, 9.3, 9.8], "optB88-vdW": [-0.84, 0.61, 6.8, 7.8, 8.6], "RPBE": [-0.78, 0.59, 7.0, 8.0, 8.7], "bonds_at_the_saddle": "C–C 1.67 Å", "log10_prefactor": 13.2}, {"step": "CH* + C* → CHC*", "times": "4", "rev-vdW-DF2": [1.05, 1.58, -3.8, -0.8, 1.3], "r²SCAN+rVV10": [1.2, 1.72, -5.2, -2.0, 0.2], "optB88-vdW": [0.97, 1.55, -3.5, -0.6, 1.4], "RPBE": [0.96, 1.52, -3.1, -0.3, 1.7], "bonds_at_the_saddle": "C–C 1.92 Å", "log10_prefactor": 13.1}, {"step": "CHC* → C2* + H*", "times": "4", "rev-vdW-DF2": [0.4, 1.44, -0.4, 2.0, 3.7], "r²SCAN+rVV10": [1.44, -0.4, 2.0, 3.7], "optB88-vdW": [0.47, 1.51, -1.2, 1.3, 3.1], "RPBE": [0.49, 1.49, -1.0, 1.5, 3.3], "bonds_at_the_saddle": "C–H 1.46 Å", "log10_prefactor": 14.6}, {"step": "C2* + O* → CCO*", "times": "4", "rev-vdW-DF2": [0.18, 1.66, -4.6, -1.5, 0.6], "r²SCAN+rVV10": [0.36, 1.82, -6.3, -2.9, -0.6], "optB88-vdW": [0.07, 1.6, -3.9, -1.0, 1.1], "RPBE": [-0.18, 1.67, -4.7, -1.6, 0.6], "bonds_at_the_saddle": "C–O 1.85 Å", "log10_prefactor": 13.1}]}, {"dose": "H2O", "sum": "4 H2O(g) → 4 H2(g) + 4 O*", "steps": [{"step": "H2O(g) → H2O*", "times": "4", "rev-vdW-DF2": [-0.65, 0.0, 5.3, 5.2, 5.2], "r²SCAN+rVV10": [-0.78, 0.0, 5.3, 5.2, 5.2], "optB88-vdW": [-0.66, 0.0, 5.3, 5.2, 5.2], "RPBE": [-0.26, 0.0, 5.3, 5.2, 5.1]}, {"step": "H2* → H2(g)", "times": "4", "values": "as above"}, {"step": "H2O* + O* → 2 OH*", "times": "4", "rev-vdW-DF2": [-0.23, 0.38, 8.0, 8.6, 9.0], "r²SCAN+rVV10": [-0.36, 0.35, 8.3, 8.8, 9.2], "optB88-vdW": [-0.21, 0.35, 8.3, 8.8, 9.2], "RPBE": [0.07, 0.53, 6.4, 7.3, 7.9], "bonds_at_the_saddle": "O–H 1.05 Å, H–O 1.48 Å", "log10_prefactor": 11.9}, {"step": "OH* → H* + O*", "times": "8", "rev-vdW-DF2": [-0.59, 0.73, 6.9, 7.9, 8.7], "r²SCAN+rVV10": [-0.61, 0.83, 5.9, 7.1, 8.0], "optB88-vdW": [-0.55, 0.77, 6.4, 7.6, 8.4], "RPBE": [-0.6, 0.74, 6.8, 7.8, 8.6], "bonds_at_the_saddle": "O–H 1.35 Å", "log10_prefactor": 14.4}, {"step": "2 H* → H2*, with no saddle by assumption", "times": "4", "values": "as above"}]}]}, "competing_reactions": {"fastest_steps_of_each_reactant_and_ligand": {"Ru(Me-amd)2(CO)2*": [{"step": "Ru(Me-amd)2(CO)2* → Ru(Me-amd)2(CO)* + CO*", "values": "as above"}, {"step": "Ru(Me-amd)2(CO)2* → Ru(CH3NC(CH2)NCH3)(Me-amd)(CO)2* + H*", "rev-vdW-DF2": [-0.53, 11.3, 11.6, 11.9], "r²SCAN+rVV10": [-0.73, 0.27, 11.7, 12.0, 12.2], "optB88-vdW": [-0.32, 0.41, 10.2, 10.7, 11.1], "RPBE": [-0.1, 0.39, 10.4, 10.9, 11.3], "bonds_at_the_saddle": "C–H 1.40 Å", "log10_prefactor": 14.4}, {"step": "Ru(Me-amd)2(CO)2* → Ru(Me-amd)(CO)2* + Me-amd*", "rev-vdW-DF2": [-1.23, 0.22, 11.0, 11.4, 11.7], "r²SCAN+rVV10": [-1.27, 0.21, 11.2, 11.5, 11.8], "optB88-vdW": [-1.12, 0.23, 11.0, 11.4, 11.7], "RPBE": [-1.43, 0.18, 11.5, 11.8, 12.0], "bonds_at_the_saddle": "Ru–N 2.71 Å", "log10_prefactor": 13.4}, {"step": "Ru(Me-amd)2(CO)2* → Ru(Me-amd)2(CO)2(g)", "rev-vdW-DF2": [5.37, 5.37, -32.7, -22.6, -15.6], "r²SCAN+rVV10": [6.16, 6.16, -41.1, -29.6, -21.5], "optB88-vdW": [5.21, 5.21, -31.0, -21.2, -14.4], "RPBE": [1.3, 1.3, 10.7, 13.1, 13.1], "log10_prefactor": 24.6}], "H2O*": [{"step": "H2O* → H2O(g)", "rev-vdW-DF2": [0.65, 0.65, 8.6, 9.6, 10.3], "r²SCAN+rVV10": [0.78, 0.78, 7.3, 8.5, 9.4], "optB88-vdW": [0.66, 0.66, 8.5, 9.6, 10.2], "RPBE": [0.26, 0.26, 12.8, 13.1, 13.1], "log10_prefactor": 15.4}, {"step": "H2O* + O* → 2 OH*", "values": "as above"}, {"step": "H2O* → OH* + H*", "rev-vdW-DF2": [-0.82, 0.63, 7.2, 8.0, 8.6], "r²SCAN+rVV10": [-0.97, 0.66, 6.9, 7.8, 8.4], "optB88-vdW": [-0.76, 0.68, 6.7, 7.6, 8.3], "RPBE": [-0.52, 0.87, 4.7, 5.9, 6.8], "bonds_at_the_saddle": "O–H 1.27 Å", "log10_prefactor": 13.6}], "Me-amd*": [{"step": "Me-amd* → CH3NC(CH2)NCH3* + H*", "rev-vdW-DF2": [-0.18, 0.63, 7.6, 8.5, 9.1], "r²SCAN+rVV10": [-0.24, 0.64, 7.5, 8.4, 9.1], "optB88-vdW": [-0.06, 0.76, 6.3, 7.4, 8.2], "RPBE": [0.03, 0.82, 5.6, 6.9, 7.8], "bonds_at_the_saddle": "C–H 1.42 Å", "log10_prefactor": 14.1}, {"step": "Me-amd* → CH3NC(CH3)NCH2* + H*", "rev-vdW-DF2": [-0.33, 0.66, 7.1, 8.1, 8.8], "r²SCAN+rVV10": [-0.37, 0.66, 7.1, 8.1, 8.8], "optB88-vdW": [-0.25, 0.76, 6.0, 7.2, 8.1], "RPBE": [-0.38, 0.79, 5.7, 6.9, 7.8], "bonds_at_the_saddle": "C–H 1.46 Å", "log10_prefactor": 13.9}, {"step": "Me-amd* + H2O* → HMe-amd* + OH*", "rev-vdW-DF2": [-0.33, 0.48, 6.6, 7.3, 7.9], "r²SCAN+rVV10": [-0.41, 0.53, 6.0, 6.8, 7.5], "optB88-vdW": [-0.33, 0.43, 7.0, 7.8, 8.2], "RPBE": [-0.16, 0.59, 5.3, 6.3, 7.0], "bonds_at_the_saddle": "O–H 1.03 Å, N–H 1.71 Å", "log10_prefactor": 11.5}], "CO*": [{"step": "CO* → C* + O*", "rev-vdW-DF2": [-0.78, 1.51, -3.3, -0.5, 1.4], "r²SCAN+rVV10": [-0.95, 1.5, -3.2, -0.5, 1.4], "optB88-vdW": [-0.69, 1.59, -4.1, -1.3, 0.8], "RPBE": [-0.52, 1.73, -5.6, -2.5, -0.3], "bonds_at_the_saddle": "C–O 1.76 Å", "log10_prefactor": 12.7}, {"step": "CO* → CO(g)", "values": "as above"}]}, "the_precursor_alone": {"about": "One dose and purge of the precursor on the clean face at 400 °C, in rev-vdW-DF2's simulation.", "gases_given_off_less_taken_up_per_nm2": {"H2(g)": 23, "HCN(g)": 13, "CO(g)": 6.7, "Ru(Me-amd)2(CO)2(g)": -3.3}, "left_on_each_nm2": {"C2*": 6.0, "C*": 1.3, "CHC*": 0.058}, "one_of_its_routes": "Ru(Me-amd)2(CO)2(g) → Ru(s) + 4 HCN(g) + 2 CO(g) + 7 H2(g) + 2 C2*", "steps": [{"step": "Ru(Me-amd)2(CO)2(g) → Ru(Me-amd)2(CO)2*", "values": "as above"}, {"step": "Ru(Me-amd)2(CO)2* → Ru(Me-amd)2(CO)* + CO*", "values": "as above"}, {"step": "Ru(Me-amd)2(CO)* → Ru(Me-amd)2* + CO*", "values": "as above"}, {"step": "Ru(Me-amd)2* → Ru(CH3NC(CH3)NCH2)(Me-amd)* + H*", "values": "as above"}, {"step": "Ru(CH3NC(CH3)NCH2)(Me-amd)* → Ru(Me-amd)* + CH3NC(CH3)NCH2*", "values": "as above"}, {"step": "Ru(Me-amd)* → Ru(CH3NC(CH2)NCH3)* + H*", "values": "as above"}, {"step": "Ru(CH3NC(CH2)NCH3)* → Ru* + CH3NC(CH2)NCH3*", "values": "as above"}, {"step": "CH3NC(CH2)NCH3* → CH3NC(CH2)NCH2* + H*", "values": "as above"}, {"step": "CH3NC(CH2)NCH2* → CH3NC(CH2)NCH* + H*", "values": "as above"}, {"step": "CH3NC(CH3)NCH2* → CH3NC(CH3)NCH* + H*", "values": "as above"}, {"step": "CH3NC(CH2)NCH* → CH3NCCH2* + HCN*", "values": "as above"}, {"step": "CH3NC(CH3)NCH* → CH3CNCH3* + HCN*", "values": "as above"}, {"step": "CH3CNCH3* → CH3NCCH2* + H*", "values": "as above"}, {"step": "CH3NCCH2* → CH3NCCH* + H*", "times": "2", "values": "as above"}, {"step": "CH3NCCH* → CH2NCCH* + H*", "times": "2", "values": "as above"}, {"step": "CH2NCCH* → CHCNCH* + H*", "times": "2", "values": "as above"}, {"step": "CHCNCH* → CHNC* + CH*", "times": "2", "values": "as above"}, {"step": "CHNC* → CN* + CH*", "times": "2", "values": "as above"}, {"step": "CO* → CO(g)", "times": "2", "values": "as above"}, {"step": "CH* → C* + H*", "times": "2", "rev-vdW-DF2": [-0.12, 0.9, 5.1, 6.6, 7.6], "r²SCAN+rVV10": [-0.23, 0.88, 5.3, 6.8, 7.8], "optB88-vdW": [-0.03, 1.01, 4.0, 5.7, 6.8], "RPBE": [-0.03, 0.97, 4.4, 6.0, 7.1], "bonds_at_the_saddle": "C–H 1.47 Å", "log10_prefactor": 14.5}, {"step": "CH* + C* → CHC*", "times": "2", "values": "as above"}, {"step": "CHC* → C2* + H*", "times": "2", "values": "as above"}, {"step": "CN* + H* → HCN*", "times": "2", "values": "as above"}, {"step": "HCN* → HCN(g)", "times": "4", "values": "as above"}, {"step": "2 H* → H2*, with no saddle by assumption", "times": "7", "values": "as above"}, {"step": "H2* → H2(g)", "times": "7", "values": "as above"}, {"step": "Ru* → Ru(s)", "values": "as above"}]}, "by_thermodynamics": {"about": "Each reactant's most favourable overall reaction by itself or with the film, whatever its rate, among the calculated solids and this network's gases, by rev-vdW-DF2's free energy at 300 °C.", "Ru(Me-amd)2(CO)2": {"reaction": "Ru(Me-amd)2(CO)2(g) → Ru(s) + 9/2 C(s) + CO2(g) + 2 N2(g) + 9/2 CH4(g)", "electronic energy, and free energy at 200, 300 and 400 °C with each gas at 1 bar, in eV": {"rev-vdW-DF2": [-3.36, -7.7, -8.5, -9.28], "r²SCAN+rVV10": [-3.4, -7.74, -8.54, -9.33], "optB88-vdW": [-3.38, -7.72, -8.52, -9.3], "RPBE": [-4.24, -8.58, -9.38, -10.17]}, "agreement": "The functionals agree on the sign at 300 °C, where they differ by up to 0.88 eV, or 10% of its mean size."}, "H2O": "none"}, "decomposition_in_the_gas": {"method": "Single points in Gaussian bases in our DFT code, on PBE0-D3(BJ) structures, for the single steps that a search with the learned potential OrbMol-v2 found likeliest. Saddles have transition-state theory's rates, and bonds that break without one a ceiling, from rejoining at every collision. The rates are for 10 Pa of the vapour in 100 Pa of N2, and are forward ones alone, so less is lost where the products rejoin. Surfaces, chains and routes of several steps aren't counted, and can be far faster. Against 5 measured rates of silanes' and aluminium alkyls' eliminations at high pressure, the rates were off by a mean factor of 18.1 in ωB97M-V, 19.8 in PBE0-D3(BJ) and 86.0 in r²SCAN-D4. As free-energy barriers, in ωB97M-V, 8 differences between them of over 0.2 eV (0.68 on average) were 29% off, and 100% had the right sign. So ωB97M-V missed our pass mark (tenfold, with differences under 50% off and 85% right in sign). No transition metal's rate was checked, nor the slowing at low pressure. These rates aren't in the simulation.", "Ru(Me-amd)2(CO)2": {"fastest_at_400_°C": "Ru(Me-amd)2(CO)2 → Ru(Me-amd)2(CO) + CO", "log10 of a ceiling on the calculated channels' forward rate per second at 200, 300 and 400 °C": {"ωB97M-V": [0.5, 3.6, 5.7], "PBE0-D3(BJ)": [-1.7, 1.6, 4.0], "r²SCAN-D4": [-1.7, 2.1, 3.8], "ωB97M(2)": [-1.5, 2.0, 4.4], "CCSD(T)": [-0.5, 2.7, 5.0]}}, "H2O": {"fastest_at_400_°C": "H2O → OH + H", "log10 of a ceiling on the calculated channels' forward rate per second at 200, 300 and 400 °C": {"ωB97M-V": [-45.4, -36.0, -29.4], "PBE0-D3(BJ)": [-44.1, -35.0, -28.5], "r²SCAN-D4": [-44.1, -34.9, -28.5], "ωB97M(2)": [-45.7, -36.3, -29.6], "CCSD(T)": [-45.7, -36.3, -29.6]}}}}, "simulated_growth": {"about": "Simulated every 25 °C. Growth is the metal's atoms a nm² in the last cycle, and counts from 0.15. It's unlimited, as in chemical vapour deposition, if it's over 30 or if a dose of the precursor by itself still deposits over a quarter as much after 200 to 1,900 s of it, on the shared steps, which lack any traps or routes that this cycle's add. That deposit may then still be changing, by tenfold or more. What one reactant deposits otherwise is named at about that share, and etching is a net loss of the metal. Such rates assume an endless supply of gas. Self-limited growth needn't be saturated, since the cycle may clear the residues that stop a reactant by itself. A window is where growth is self-limited, the metal's share of the deposit is within 9 at.% of the film's, the precursor doesn't go on depositing with its residues, and no foreign solid is named. One is named only if it's favoured at the end of every dose (in unlimited growth, of the precursor's), among the elements and the incomplete set of compounds, nearly all binary, that were calculated. The face also has to hold over one atom a nm² of each of its foreign elements, even if only in whole ligands, so a solid may be favoured within a window too. Of several, the one that gains most for each of its atoms is named, though another may be more stable. All four functionals put every checked deposition from a halide, a carbonyl or RuO4 too far uphill, by about half of its enthalpy's mean size, so a lack of growth, or etching, may be false even where they agree.", "doubt": "As the precursor lands, a ligand already lets go of much of its hold on the metal, so its binding includes that, and its first barriers aren't those of the whole molecule. Whether a search finds such a form is partly chance, and can make similar precursors' binding differ by over 2 eV. The precursor's carbon has no sink in the model's main runs, so any that stays shuts the face, and limits the growth by assumption. A lack of deposition by the precursor alone, or a window's upper end, is therefore no sign that it's stable. In the other limit, if its carbon can also become graphite with no barrier, which may be too easy, the precursor alone first goes on depositing at 125 °C in rev-vdW-DF2. Only bare C atoms and chains become graphite, so any other fragments can jam the face, and delay that by over 100 K. Whether rev-vdW-DF2 has a window rests on which adsorbates are assumed to crowd each other.", "rev-vdW-DF2": {"outcomes": {"50 to 150 °C": "no growth of Ru, with solid C favoured", "175 to 200 °C": "self-limited growth, with solid C favoured", "225 to 650 °C": "self-limited growth"}, "°C": [100, 150, 200, 250, 300, 350, 400], "Ru in a cycle": [0.01, 0.15, 1.8, 2.9, 4.8, 5.5, 5.5], "Ru from the precursor alone, with no sink for its carbon": [0.015, 0, 0, 0, 0, 0, 0], "Ru from the precursor alone, if its residues can form solids, and its carbon graphite, with no barrier": [0.049, 1.7, 23, 120, 560, 2300, 7700], "earlier_cycles_that_did_grow_where_the_last_doesn't,_if_ten_or_more": {"150 °C": 24}, "C left in broken ligands by its first dose": [8.9, 9.7, 14, 15, 15, 14, 13], "at_150_°C_where_the_cycles_give_no_growth": {"left_on_each_nm2": {"O*": 9.0, "CCO*": 3.1, "CHC*": 2.6, "CH*": 1.9}, "most_limiting_step": "CHC* → C2* + H*, in the dose and purge of H2O. Its barrier on the bare face is 1.44 eV. Made ten times faster both ways, it raises the growth a few cycles later from 0.15 to 0.32, the most of 35 tried that pile up no residue. Over the last 20 of 200 more cycles the mean growth is 0.33 with that haste, and 0.15 without."}}, "r²SCAN+rVV10": {"outcomes": {"50 to 150 °C": "no growth of Ru, with solid C favoured", "175 to 225 °C": "self-limited growth, with solid C favoured", "250 to 650 °C": "self-limited growth"}, "°C": [100, 150, 200, 250, 300, 350, 400], "Ru in a cycle": [0, 0.03, 0.93, 1.6, 3.6, 5.6, 5.8], "Ru from the precursor alone, with no sink for its carbon": [0, 0.011, 0, 0, 0, 0, 0], "Ru from the precursor alone, if its residues can form solids, and its carbon graphite, with no barrier": [0, 0.053, 2.1, 27, 94, 240, 2000], "C left in broken ligands by its first dose": [8.9, 8.8, 11, 14, 15, 15, 14], "at_150_°C_where_the_cycles_give_no_growth": {"left_on_each_nm2": {"O*": 9.5, "H*": 4.5, "CN*": 3.5, "CCO*": 2.5}}}, "optB88-vdW": {"outcomes": {"50 to 100 °C": "no growth of Ru, with solid C favoured", "125 to 175 °C": "self-limited growth, with solid C favoured", "200 to 650 °C": "self-limited growth"}, "°C": [100, 150, 200, 250, 300, 350, 400], "Ru in a cycle": [0.028, 0.78, 2.4, 3.5, 5.3, 5.6, 5.5], "Ru from the precursor alone, with no sink for its carbon": [0.012, 0, 0, 0, 0, 0, 0], "Ru from the precursor alone, if its residues can form solids, and its carbon graphite, with no barrier": [0.063, 2.7, 32, 400, 3200, 17000, 55000], "C left in broken ligands by its first dose": [9.2, 11, 15, 15, 15, 14, 14], "at_100_°C_where_the_cycles_give_no_growth": {"left_on_each_nm2": {"O*": 9.6, "CHC*": 4.3, "CH*": 2.4, "H*": 1.6}, "most_limiting_step": "CH* + O* → HCO*, in the dose and purge of H2O. Its barrier on the bare face is 1.81 eV. Made ten times faster both ways, it raises the growth a few cycles later from 0.028 to 0.12, the most of 31 tried that pile up no residue. Over the last 20 of 200 more cycles the mean growth is 0.14 with that haste, and 0.027 without."}}, "RPBE": {"outcomes": {"50 to 175 °C": "no growth of Ru, with solid C favoured", "200 to 475 °C": "no growth of Ru", "500 to 650 °C": "self-limited growth"}, "°C": [100, 150, 200, 250, 300, 350, 400], "Ru in a cycle": [0, 0, 0, 0, 0, 0.0078, 0.028], "Ru from the precursor alone, with no sink for its carbon": [0, 0.0063, 0, 0, 0, 0, 0], "Ru from the precursor alone, if its residues can form solids, and its carbon graphite, with no barrier": [0, 0.0067, 0, 0, 0, 0, 0], "C left in broken ligands by its first dose": [4.0, 4.0, 4.7, 4.1, 3.3, 2.6, 1.8], "at_400_°C_where_the_cycles_give_no_growth": {"left_on_each_nm2": {"O*": 7.8, "N*": 2.8}, "most_limiting_step": "2 N* → N2*, in the dose and purge of H2O. Its barrier on the bare face is 2.17 eV. Made ten times faster both ways, it raises the growth a few cycles later from 0.028 to 0.081, the most of 37 tried that pile up no residue. Over the last 20 of 200 more cycles the mean growth is 0.081 with that haste, and 0.028 without."}}, "rev-vdW-DF2, if every adsorbate crowds every other": {"50 to 475 °C": "no growth of Ru, with solid C favoured", "500 to 575 °C": "self-limited growth, with solid C favoured", "600 to 650 °C": "no growth of Ru"}}, "one_simulated_cycle": {"about": "Cycle 8 of rev-vdW-DF2's simulation at 325 °C, on each nm². Only the largest amounts are given.", "doses": [{"dose": "Ru(Me-amd)2(CO)2", "gases_given_off_less_taken_up": {"H2(g)": 38, "HCN(g)": 22, "CO(g)": 17, "Ru(Me-amd)2(CO)2(g)": -5.5, "CO2(g)": 2.4, "H2O(g)": 0.021}, "left_after_its_purge": {"C2*": 5.1, "CHC*": 1.4, "C*": 0.9, "CH*": 0.052}}, {"dose": "H2O", "gases_given_off_less_taken_up": {"H2(g)": 36, "H2O(g)": -35, "CO2(g)": 11, "CO(g)": 3.1}, "left_after_its_purge": {"O*": 10}}]}, "simulated_window_up_to_400_°C": {"rev-vdW-DF2": "225 to 400 °C", "r²SCAN+rVV10": "250 to 400 °C", "optB88-vdW": "200 to 400 °C", "RPBE": "none", "agreement": "The functionals disagree on whether there is one.", "rev-vdW-DF2, if every adsorbate crowds every other": "none", "what the precursor's own deposition leaves of each window if its carbon can also become graphite with no barrier": {"rev-vdW-DF2": "none", "r²SCAN+rVV10": "none", "optB88-vdW": "none"}, "caveat": "Within rev-vdW-DF2's window, a long dose of the precursor by itself favours solid C. It might go on decomposing on that solid, which the model can't show, so a real window may end far lower.", "solids_within_a_cycle": "At 325 °C rev-vdW-DF2 favours solid C after Ru(Me-amd)2(CO)2, by 0.78 eV an atom; and RuO2 after H2O, by 0.11 eV an atom. The model keeps such atoms on top, for another dose to remove, so a real film may be less pure, or that solid.", "self-limited growth, without the window's other conditions": {"rev-vdW-DF2": "175 to 400 °C", "r²SCAN+rVV10": "175 to 400 °C", "optB88-vdW": "125 to 400 °C", "RPBE": "none"}}}